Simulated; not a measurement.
{"property": "capture of carriers at a defect's level", "host": "Hf₀.₅Zr₀.₅O₂ in hafnia's polar orthorhombic form, with Hf and Zr in alternate (001) planes", "formula": "HfZrO4", "space_group": "Pc", "defect": "Mg on a site of Hf next to Ta on a site of Hf", "symbol": "Mg_Hf–Ta_Hf", "level": "(+2/+1)", "series": ["Capture at the levels of Mg_Hf–Ta_Hf in Hf₀.₅Zr₀.₅O₂ in hafnia's polar orthorhombic form, with Hf and Zr in alternate (001) planes", "Capture at the (+2/+1) level of Mg_Hf in Hf₀.₅Zr₀.₅O₂ in hafnia's polar orthorhombic form, with Hf and Zr in alternate (001) planes, alone and with a neighbouring defect", "Capture at the (+2/+1) level of Ta_Hf in Hf₀.₅Zr₀.₅O₂ in hafnia's polar orthorhombic form, with Hf and Zr in alternate (001) planes, alone and with a neighbouring defect"], "method": "Every value is calculated by DFT, and not measured, in our plane-wave PAW DFT code. Each is under its method's name: the screened hybrid HSE06; DD-r²SCAN, which is r²SCAN with a share of 1/ε∞ = 0.205 of unscreened exact exchange; the middle-range hybrid HISS; or plain r²SCAN, whose gap is too narrow. The cell has 144 sites, on r²SCAN's lattice, with one mean-value k-point and smooth cutoffs centred on 510 eV (HSE06 and HISS) and 540 eV (DD-r²SCAN and r²SCAN). Each charge's start came from a search of many sites, shapes and spins in r²SCAN and HSE06, on an earlier build, or from further HSE06 relaxations that bettered it. HSE06 relaxed those starts. To find two states that a downhill path joins, one charge's structure is then given the other charge and relaxed. Each method relaxed both states at those spins, and followed each along the line through the minima, with closed shells kept unpolarised. Lower electronic states were searched for at both minima's structures, and not at the other points. The points take a looser SCF tolerance than the default, which moved a test's energy by under 0.2 meV. Where the carrier leaves its orbital on the defect, the difference of the two curves is extended as a straight line. Levels have Kumagai and Oba's correction (Phys. Rev. B 89, 195205), and count from that method's own band edges. The ions beyond the cell are added, as a second vibration that a point charge displaces, to the relaxation energies, Huang–Rhys factors, light, barriers and cross-sections. Cross-sections follow Alkauskas, Yan and Van de Walle (Phys. Rev. B 90, 075202), on each method's anharmonic curves. All take HSE06's electron–phonon coupling with the bands within 26 meV of the edge, uncorrected for the cell's charge, and a point charge's Sommerfeld factor at HSE06's harmonic mean mass. That analysis is by our own code. There is no spin–orbit coupling, dispersion term, vibrational entropy or narrowing of the gap by vibrations.", "lab_check": {"result": "This kind missed most of the marks that were set before it was compared with measurements. Only its levels passed. The figures are HSE06's, mostly for Si, Ge and GaN, and no gate oxide or silicon nitride was checked.", "levels": "Passed in HSE06 and DD-r²SCAN, and missed in the other two. 55 of 57 were found, and missed by 0.13 eV on average (10% of the gap), and by up to 0.67. DD-r²SCAN's missed by 0.13, HISS's by 0.18 and r²SCAN's by 0.28. Differences within a host missed by 0.14 eV, which is 90% of their mean size, though those over 0.2 eV had the right sign in 93% of pairs. The only three in oxides (Ga₂O₃ and ZnO) were all about 0.4 eV too shallow (34 to 71% of their depth). HSE06's gaps of GaN and AlN are 8% too narrow, and the other hybrids' 5 to 16% too wide. Oxides' gaps may be further off.", "relaxation_energies": "Missed. 20 were too large by 0.17 eV on average (53% of the measured mean), as an offset and not a factor, and the other hybrids' were larger still. In GaN about 0.07 eV of that comes from how the measured ones are defined. Changes within a host were good to 28%, and those over 0.1 eV had the right sign in 96% of pairs. Ten phonon energies were 37% too low, largely as they leave out the ions beyond the cell.", "light": "Missed. All 16 energies were too low, by 0.45 eV on average (17%; DD-r²SCAN's missed by 12% and HISS's by 11%) and by up to 1.3 in ZnO, though changes over 0.2 eV within a host all had the right sign. Ten widths in GaN were within 11% on average, but their order was unreliable.", "cross_sections": "Missed badly. 30 of 44 got a value. The 16 that release under three times their relaxation energy were off by a median factor of 10, and by up to 10⁵. The other 14 were off by a median factor of about 6,000, and by up to 10¹⁰ or more, nearly all too low, as were all 7 at attractive centres.", "barriers": "Missed. The cross-sections' own had a value for only 11, which missed by 0.02 eV on average, or as much as their size. Of the 16 classical barriers on the curves, 8 were under 0.1 eV, and the rest were 0.12 to 2.3 eV. So a high barrier or a small cross-section here doesn't show that the real capture is slow."}, "known_error": "A random sample, of 69 levels of 25 defects, was repeated in HSE06 in a cell about twice as large, at one k-point. In gaps over 2 eV the levels moved by 0.3% of the gap on average, the relaxation energies by 1.5% of their mean and the barriers by 5% of theirs. In narrower gaps those were 1.3%, 7% and 27%, the last mostly in a few cases. Cross-sections typically moved under twofold, but at worst by over 10⁵ (in Ge). By the later, fuller set of those repeats, about one in nine distances between the minima, and one in seven Huang–Rhys factors, moved by 10% or more. Searching 26 crossings in all coordinates changed their barriers by about 20% of their mean, and lowered 5 by over 0.1 eV. In a small cell, VASP's HSE06 repeated 172 sums of the two relaxation energies to 0.3% of their mean in the wider gaps, and to 0.5% in the narrower. In one more it ended in another electronic state, and was 55% higher. A barrier that rests on an extended curve is rough. Searching 61 defects again, with three times the random moves, found a lower state at 7 of their 183 stable charges (4%).", "definitions": "Q is the mass-weighted distance along the straight line from the higher charge's minimum (x = 0) to the lower's (x = 1). A charge's relaxation energy is its energy at the other's structure above its own minimum. Its phonon energy is from the cell's curvature along Q about that minimum, and its Huang–Rhys factor counts the phonons in its relaxation. A barrier on the curves is the least classical energy at which the two states meet, with the carrier at its band's edge. Tunnelling or a crossing off the line can make a real activation energy far lower, and a repulsive centre's field adds to it. Marcus's is (released − λ)²/4λ, for the mean relaxation energy λ, where the two are within twofold. A capture is inverted if it releases more than the final charge's relaxation energy. Light's energies are vertical ones, between the level and that band's edge. They're given where they lie in the gap and both charges keep the carrier on the defect, and don't show that it glows. A width is at half height, for a Gaussian. It takes one vibration along the line for all those in the cell, and so is narrower than they would give wherever soft and stiff ones both take part. A cross-section is for direct capture by many phonons alone, into one final structure, and is the coefficient over √(3kT/m), with the density-of-states mass. It leaves out capture through excited or hydrogen-like states, other vibrations, Auger capture and light, so a real one can be far larger. The carrier is taken to be in its band, though many oxides trap holes by themselves. A host's atom between the sites, with an empty site beside it, has sometimes just swung aside by about 1 Å, with its bonds whole. A small v is a vacancy.", "notes_with_values_in_HSE06_unless_they_name_another_method": ["In this host HSE06 traps a hole with no defect, about 0.35 eV from its band's edge. So a defect binds one only by as much as its level is deeper than that.", "Some of these results are doubtful; see the notes after them."], "band_gap_eV": {"HSE06": 5.62, "DD-r²SCAN": 6.33, "HISS": 6.49, "r²SCAN": 4.47}, "level_above_valence_band_eV": {"HSE06": 0.56, "DD-r²SCAN": 0.97, "HISS": 1.12, "r²SCAN": -0.12}, "distance_between_the_minima_u½Å": {"HSE06": 2.82, "DD-r²SCAN": 2.85, "HISS": 2.89, "r²SCAN": 2.51}, "longest_move_of_an_atom_Å": {"HSE06": 0.18, "DD-r²SCAN": 0.19, "HISS": 0.21, "r²SCAN": 0.16}, "part_of_each_relaxation_energy_from_ions_beyond_the_cell_eV": 0.29, "states": [{"charge": 2, "net_spin_μB": 1, "structure_in_HSE06": "One Mg lies 0.32 Å from a 7-fold site of Hf, with 7 O at 1.97 to 2.33 Å. One Ta lies on a 7-fold site of Hf, with 7 O at 1.93 to 2.27 Å. Those two atoms are 3.32 Å apart. Of the host's other atoms, these have drawn together: O–O from 2.72 to 1.46 Å. Of the host's other atoms, these have drawn apart: O–Hf from 2.14 to 3.24 Å.", "relaxation_is_a_rough_one_from_an_extended_curve_in": "HSE06, DD-r²SCAN and r²SCAN", "relaxation_energy_eV": {"HSE06": 1.21, "DD-r²SCAN": 1.35, "HISS": 1.5, "r²SCAN": 1.04}, "phonon_energy_meV": {"HSE06": 33, "DD-r²SCAN": 34, "HISS": 35, "r²SCAN": 29}, "Huang_Rhys_factor": {"HSE06": 32.0, "DD-r²SCAN": 35.0, "HISS": 38.0, "r²SCAN": 30.0}}, {"charge": 1, "net_spin_μB": 0, "structure_in_HSE06": "One Mg lies 0.32 Å from a 7-fold site of Hf, with 7 O at 1.98 to 2.52 Å. One Ta lies on a 7-fold site of Hf, with 7 O at 1.94 to 2.25 Å. Those two atoms are 3.42 Å apart. Of the host's other atoms, these have drawn together: O–O from 2.72 to 1.46 Å. Of the host's other atoms, these have drawn apart: O–Hf from 2.14 to 3.23 Å.", "relaxation_energy_eV": {"HSE06": 1.46, "DD-r²SCAN": 1.51, "HISS": 1.6, "r²SCAN": 1.22}, "phonon_energy_meV": {"HSE06": 37, "DD-r²SCAN": 37, "HISS": 38, "r²SCAN": 36}, "Huang_Rhys_factor": {"HSE06": 36.0, "DD-r²SCAN": 36.0, "HISS": 38.0, "r²SCAN": 30.0}}], "electron_capture": {"reaction": "Mg_Hf–Ta_Hf(+2) + e⁻ → Mg_Hf–Ta_Hf(+1)", "centre": "attractive", "energy_released_eV": {"HSE06": 5.06, "DD-r²SCAN": 5.36, "HISS": 5.38, "r²SCAN": 4.59}, "barrier_rests_on_an_extended_curve_in": "r²SCAN", "barrier_on_the_curves_eV": {"DD-r²SCAN": "over 2.5", "HISS": "over 2.5"}, "Marcus's_barrier_eV": {"HSE06": "over 2.5", "DD-r²SCAN": "over 2.5", "HISS": 2.36, "r²SCAN": "over 2.5"}, "emitted_light_eV": {"HSE06": 3.59, "DD-r²SCAN": 3.85, "HISS": 3.78, "r²SCAN": 3.37}, "its_width_at_0_K_eV": {"HSE06": 0.6, "DD-r²SCAN": 0.6, "HISS": 0.62, "r²SCAN": 0.59}, "doubts_on_the_cross_section": "In HSE06 the capture releases over three times its relaxation energy, where one vibration gives far too little, and other routes usually take over. The coupling along the line is very weak, as it is where symmetry forbids it, so other vibrations, or a band just past the edge, may carry the capture. An attractive centre often captures much faster through its hydrogen-like states.", "direct_multiphonon_cross_section_at_300_K_cm²": {"HSE06": "under 1e-24", "DD-r²SCAN": "under 1e-24", "HISS": "under 1e-24", "r²SCAN": "under 1e-24"}, "in_HSE06": {"coupling_eV_per_u½Å": 0.0005, "coupling_taken_at": "Mg_Hf–Ta_Hf(+2)", "Sommerfeld_factor_at_300_K": 18.0}}, "hole_capture": {"reaction": "Mg_Hf–Ta_Hf(+1) + h⁺ → Mg_Hf–Ta_Hf(+2)", "centre": "repulsive", "energy_released_eV": {"HSE06": 0.56, "DD-r²SCAN": 0.97, "HISS": 1.12, "r²SCAN": -0.12}, "barrier_rests_on_an_extended_curve_in": "DD-r²SCAN and r²SCAN", "barrier_on_the_curves_eV": {"DD-r²SCAN": 0.03, "HISS": 0.03}, "Marcus's_barrier_eV": {"HSE06": 0.11, "DD-r²SCAN": 0.04, "HISS": 0.03, "r²SCAN": 0.35}, "absorbed_light_that_frees_the_carrier_eV": {"HSE06": 2.02, "DD-r²SCAN": 2.48, "HISS": 2.72, "r²SCAN": 1.1}, "direct_multiphonon_cross_section_at_300_K_cm²": {"HSE06": 1.4e-17, "DD-r²SCAN": 2e-16, "HISS": 2e-16, "r²SCAN": 7.9e-22}, "its_range_among_the_hybrids_in_decades": 1.2, "in_HSE06": {"coupling_eV_per_u½Å": 0.039, "coupling_taken_at": "Mg_Hf–Ta_Hf(+2)", "Sommerfeld_factor_at_300_K": 0.016, "coefficient_at_300_K_cm³_per_s": 1e-10, "cross_section_cm²": {"150 K": 1.1e-18, "450 K": 4.7e-17}, "its_activation_energy_near_300_K_eV": 0.09}}, "agreement_between_methods": {"the_level_lies": {"in the gap's lower half": "HSE06, DD-r²SCAN and HISS", "outside the gap": "r²SCAN"}, "the_lower_barrier_on_the_curves_is": {"the hole's": "HSE06, DD-r²SCAN, HISS and r²SCAN"}, "the_electron's_capture_is": {"inverted": "HSE06, DD-r²SCAN, HISS and r²SCAN"}, "the_hole's_capture_is": {"not inverted": "HSE06, DD-r²SCAN, HISS and r²SCAN"}, "range_of_λ_among_the_hybrids_as_percent_of_its_mean": 15}, "atoms_in_HSE06": {"orbital_that_takes_the_carrier": "By Löwdin's projections at x = 0.5 and one k-point, which can make like atoms differ, it has 64% on O12 (mostly p) and 13% on O13 (mostly p), and 3% on the half of the atoms that is furthest from the defect.", "bonds_and_near_distances_that_change_most_Å_from_+2_to_+1": ["O2–Mg1 2.334 → 2.516", "O12–Mg1 2.323 → 2.148", "O12–Zr3 2.140 → 1.980", "Zr3–O14 2.147 → 2.285", "Zr1–O12 2.200 → 2.067", "O13–Zr2 2.288 → 2.161"], "columns": "atom | place at x = 0, in Å from the defect's middle | move to x = 1, in Å | moments at x = 0 and 1, in μB | Bader charges likewise", "about_those_places": "The cell is periodic, and some of these atoms lie nearer to each other, or to the defect's middle, by their images in the next cell than by these places."}, "curves_in_HSE06": {"columns": "x | Q in u½Å | the cell's energy in eV above its own minimum, of Mg_Hf–Ta_Hf(+2) | of Mg_Hf–Ta_Hf(+1). Brackets mark a point that the curve leaves out, as one charge's electrons are changing their state there or before it, and a dash one that wasn't obtained.", "points": ["-1.58 | -4.47 | 2.603 | 7.111", "-1.16 | -3.28 | 1.401 | 5.112", "-0.76 | -2.15 | 0.601 | 3.479", "-0.37 | -1.06 | 0.144 | 2.167", "0.00 | 0.00 | 0.000 | 1.178", "0.25 | 0.71 | 0.064 | 0.675", "0.50 | 1.41 | 0.248 | 0.305", "0.75 | 2.12 | 0.531 | 0.078", "1.00 | 2.82 | (0.760) | 0.000", "1.34 | 3.77 | (0.902) | 0.149", "1.67 | 4.72 | (1.341) | 0.611", "2.01 | 5.67 | (2.115) | 1.412", "2.35 | 6.63 | (3.287) | 2.614"]}, "host_crystal": {"primitive_cell_Å": ["0.0000 5.0511 0.0000", "-0.0077 0.0000 5.0781", "5.2654 0.0000 -0.0080"], "supercell_matrix": [[-2, 1, -1], [1, -2, -1], [-1, -2, 1]], "nearest_image_Å": 12.5, "means_over_directions_in_r²SCAN": {"optical_permittivity": 4.88, "static_permittivity": 23.6, "mean_longitudinal_optical_phonon_meV": 83}, "masses_of_one_band_and_valley_in_HSE06": {"electron": {"density_of_states": 1.8, "harmonic_mean": 1.8}, "hole": {"density_of_states": 2.5, "harmonic_mean": 1.7}}}, "notes_on_the_results": {"notes_with_values_in_HSE06_unless_they_name_another_method": ["In r²SCAN the level lies outside the gap, so one of the two charges would give up its carrier to a band.", "With no defect, this host traps two holes in HSE06 as an O–O bond, and this level is little deeper than that, if at all. "]}, "run_times": ["HSE06 relaxation and search for lower electronic states in our DFT code, 3 runs (144 atoms): 29 to 44 s each on one H100.", "HSE06 in our DFT code: both charges' relaxations, the points of both curves, and the searches for lower electronic states (144 atoms): 257 s on one H100.", "HSE06 relaxation of the perfect supercell, and band edges in the primitive cell, in our DFT code (144 atoms): 24 s on one H200.", "HSE06 electron–phonon couplings with the band edges in our DFT code (144 atoms): 112 s on one H100.", "DD-r²SCAN in our DFT code: both charges' relaxations, the points of both curves, and the searches for lower electronic states (144 atoms): 315 s on one H100.", "DD-r²SCAN relaxation of the perfect supercell, and band edges in the primitive cell, in our DFT code (144 atoms): 24 s on one H200.", "HISS in our DFT code: both charges' relaxations, the points of both curves, and the searches for lower electronic states (144 atoms): 312 s on one H100.", "HISS relaxation of the perfect supercell, and band edges in the primitive cell, in our DFT code (144 atoms): 34 s on one H200.", "r²SCAN in our DFT code: both charges' relaxations, the points of both curves, and the searches for lower electronic states (144 atoms): 1,234 s on 32 vCPUs (AMD EPYC 9755).", "r²SCAN relaxation of the perfect supercell, and band edges in the primitive cell, in our DFT code (144 atoms): 17 s on 32 vCPUs (AMD EPYC)."]}